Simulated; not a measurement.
{"formula": "Y2MgSnC", "space_group": "P4/mmm", "property": "optical response and colour of a metal", "method": {"name": "r²SCAN", "program": "dft", "known_error": "In our tests on 21 metals, its reflectance near 633 nm missed the measured one by 4 percentage points in the median, but by 19 to 28 in copper, TiN and AuAl₂, and in an earlier test by 38 in VN."}, "notes": ["The spectrum is that of independent particles, without local fields or spin–orbit coupling. The free electrons' damping isn't calculated, but taken as 0.1 eV. The transitions between bands are smeared by 0.1 eV, and their lifetimes, which would smooth peaks and dips, are left out.", "A reflectance is a flat surface's at normal incidence, and the colour is that of its mirror reflection in daylight. They and ε are means over polarisations. The film is free-standing and has that mean ε, and the sunlight is AM1.5G. The sphere is far smaller than the wavelength, and a value for a range is a mean over photon energy. The dip is the lowest clear local minimum from 390 to 750 nm, and its place is only rough.", "The lowest plasmon is taken as the first energy at which ε₁ rises through zero with an ε₂ under 2, or under 5 if that zero is sharp. The strongest peak of energy loss can lie far higher. Over 8 eV ε₁ often grazes zero, so the plasmon can be many eV wide, and another zero could have counted. Its energy hasn't been tested against measurement."], "values": {"unscreened_plasma_energy_of_free_electrons_eV": 1.91, "least_unscreened_plasma_energy_over_polarisations_eV": 1.81, "polarisation_of_plasmon_and_onset": "along c", "lowest_plasmon_eV": 12.27, "interband_onset_eV": null, "reflectance_percent": {"450 nm": 43, "550 nm": 48, "633 nm": 44, "650 nm": 44}, "permittivity_at_633_nm": {"ε1": 12, "ε2": 16}, "dip_in_reflectance": {"wavelength_nm": 460, "reflectance_percent": 43}, "interband_ε2": {"0.5 eV": 17, "0.75 eV": 17, "1 eV": 16, "1.25 eV": 16, "1.5 eV": 14, "2 eV": 16, "3 eV": 14, "5 eV": 7.0}, "colour_CIELAB": {"L*": 74, "a*": -2, "b*": 4, "C*": 4}, "sunlight_absorbed_by_an_opaque_piece_percent": 55, "daylight_through_a_10_nm_film_percent": 25, "width_of_hyperbolic_range_eV": 0.0, "absorption_of_a_small_sphere_in_water_um2_per_um3": {"400 to 700 nm": 12, "700 to 1350 nm": 4.7}, "mean_interband_ε2_from_800_to_2500_nm": 16}, "structure": {"cell": {"a": 4.932, "c": 4.408}, "sites": [["Y", "2e", 0, 0.5, 0.5], ["Mg", "1a", 0, 0, 0], ["Sn", "1c", 0.5, 0.5, 0], ["C", "1b", 0, 0, 0.5]], "relaxed_in": "r²SCAN", "starting_structure": "a calculated one from the Open Quantum Materials Database"}, "ground_state": {"method": "r²SCAN", "program": "dft", "energy_above_hull_meV_per_atom": 0, "magnetic_order": "none"}, "notes_on_the_results": {"notes": ["The free electrons' plasma energy is 1.91 eV (1.8 across c and 2.1 along c). The plasmon is given for light polarised along c, where the crystal conducts best. That polarisation's ε₁ first rises through zero at 0.33 eV, but with an ε₂ of 30 that is too damped to count as a plasmon. The lowest zero that is sharp, or has little loss, is the plasmon at 12.27 eV.", "Up to 8 eV, the mean ε₂ of the transitions between bands has local peaks of 18 at 0.6 eV and 20 at 2.2 eV. For light polarised along c, the ε₂ of the transitions between bands is already over 1 at 0.3 eV, the lowest energy that is looked at, so no onset is given. A clear window, in which it stays under 1 just above the plasmon, is looked for only where the plasmon lies under 5 eV.", "At 633 nm, depending on the polarisation, it reflects 46% across c and 40% along c, a contrast of 6 points.", "The absorption of a small sphere of it in water has no strong, clear peak between 0.5 and 5 eV, but rises to 74 μm² per μm³ by 5 eV. The sphere's plasmon needs ε₁ near −3.5 and a small ε₂.", "From 3.58 eV to 4.28 eV, ε₁ is negative for one polarisation and positive for another, and that is the widest of several such stretches. But to count as hyperbolic it has to be larger in size than ε₂ in both, and no such range is 0.05 eV wide. Within that stretch it comes nearest at 3.81 eV, where ε is −3.6 + 15i across c and 2.6 + 12i along c."]}, "run_times": {"this_property": ["r²SCAN single point with independent-particle optics (5 atoms, 588 k-points, 42 empty bands): 11 min on 4 vCPUs (AMD EPYC)."]}}